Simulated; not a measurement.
{"formula": "Tl2BiNpO6", "space_group": "Fm-3m", "property": "refractive index and optical absorption", "method": {"name": "r²SCAN by independent particles, moved to HSE06's gap, without excitons, local fields, phonons or spin–orbit coupling", "program": "dft", "known_error": "In our tests on 54 crystals with direct gaps over 1.2 eV, it missed the refractive index measured below the gap by 3% on average, while Abbe numbers were about a quarter too high, and absorption near the edge was often only half the measured."}, "notes": ["The onsets share the error of HSE06's gap. In our three tests on gaps that end in an empty f level, HSE06 without spin–orbit coupling lay 0 to 1.1 eV above the measured optical gap.", "The remaining notes are on the crystal's structure and ground state.", "Where empty 5f levels set the gap, that in r²SCAN can be far narrower than a hybrid functional's, and we haven't tested it against measurement.", "With spin–orbit coupling a gap in r²SCAN is usually too narrow, so it needn't be nearer the real one than the gap without."], "caution": "Some of these results are doubtful; see the notes after them.", "values": {"refractive_index_at_long_wavelengths": 2.56, "electronic_permittivity": 6.57, "refractive_index_at_589_nm": 2.93, "abbe_number": null, "onset_of_direct_absorption_at_1_per_μm_eV": 1.99, "onset_above_band_gap_eV": 0.06, "onset_of_direct_absorption_at_10_per_μm_eV": 2.1, "direct_absorption_at_589_nm_per_μm": 10, "efficiency_of_an_ideal_solar_cell_0.5_μm_thick_by_direct_absorption_percent": 19.8}, "structure": {"cell": {"a": 8.721}, "sites": [["Tl", "8c", 0.25, 0.25, 0.25], ["Bi", "4a", 0, 0, 0], ["Np", "4b", 0.5, 0.5, 0.5], ["O", "24e", 0.2681, 0, 0]], "relaxed_in": "r²SCAN", "starting_structure": "a calculated one from the Alexandria database"}, "ground_state": {"method": "r²SCAN", "program": "dft", "energy_above_hull_meV_per_atom": 92, "magnetic_order": "none"}, "notes_on_the_results": {"notes": ["Every transition is moved up by 1.41 eV, which makes the least direct gap 1.96 eV, as in HSE06. The band gap in HSE06 is 1.93 eV, and without phonons nothing is absorbed between the two.", "The transition across r²SCAN's least direct gap, at L, is forbidden or nearly so: its Kane energy 2|p|²/m is under 0.01 eV. No transition at that point up to 3.0 eV higher has a mean Kane energy of 1 eV.", "Up to 9 eV, the mean ε₂, smoothed by 0.1 eV, has 5 peaks, of which the lowest in energy and the most prominent are 1.5 at 2.1 eV, 11 at 4.1 eV, 8.3 at 6.5 eV and 9.2 at 8.2 eV.", "Light of 589 nm lies above the direct gap, so the index there is the real part of a complex one, which we haven't tested and which can change fast with the wavelength. The index rises by 0.0099 from 656 to 486 nm, for an Abbe number of 191.2, which doesn't count, since the crystal absorbs at or near those wavelengths.", "Sunlight (AM1.5G) offers 16.2 mA/cm² above the band gap of 1.93 eV, of which a film 500 nm thick on a mirror, with no reflection at its front, absorbs 13.2. With only the radiative loss of a perfect absorber with that gap, a film's efficiency would be 19.8%. That is as uncertain as the absorption near the edge.", "The shift exceeds the gap that it corrects, so the strength of the absorption near the edge is uncertain. With an empty 5f shell, the real absorption can begin far under HSE06's gap. UO₃'s begins about 1 eV under it (Wei et al., Chem. Sci. 16, 6744, 2025), and uranyl salts absorb from 2.5 eV (Skrodzki et al., Sci. Rep. 8, 11629, 2018), though our HSE06 gives UO₂F₂ a gap of 5.0 eV. If p, d or f levels of Tl, Bi and Np form a band edge, spin–orbit coupling mixes them, which can brighten a weak or forbidden transition, though not one that parity forbids. r²SCAN misplaces the f levels of Np, so the transitions from or to them are unreliable.", "Spin–orbit coupling, which is left out, narrows the least direct gap by 0.39 eV, and may move the onsets by as much. A solar cell's efficiency could be far from this one."]}, "run_times": {"this_property": ["HSE06 single point with band energies (10 atoms, 5×5×5 k-mesh, bands at 5 k-points): 95 s on 16 vCPUs (Intel Xeon).", "r²SCAN single point with independent-particle optics, 2 runs (10 atoms, 6×6×6 k-mesh): 12 s (1 k-point for the optics, 26 empty bands) and 2.0 min (47 empty bands, k·p interpolation between the k-points) on 4 vCPUs (Intel Xeon).", "Together these used 34 vCPU-minutes."]}}